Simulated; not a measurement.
{"formula": "La3RuAu2", "space_group": "Cmmm", "property": "relaxed structure and formation energy", "method": {"name": "r²SCAN", "program": "dft", "known_error": "On alloys and other crystals with few anions or none in our tests, it missed measured formation enthalpies by 0.05 eV per atom and volumes by 1.5% on average. Its competing phases and elements may have used any of our builds. Put on one zero, their energies agreed within 0.13 meV per atom in nine of ten, but about one magnetic run in fifty ended in another state."}, "notes": ["A learned potential took the relaxation's first steps, and DFT finished it. No distortion of lower symmetry was looked for, except any that an order of spins or orbitals brings, so the crystal may be unstable against one.", "The values with spin–orbit coupling rest on a further run, with no atom moved. All the others leave it out.", "The hull is built from a list of measured and predicted phases of these elements, in the same method. Most of those were relaxed by a learned potential and then loosely by DFT, which in a few left the potential's cell as it was.", "In our tests the cohesive energies of 22 transition metals missed by 0.4 eV per atom on average, and a compound carries its elements' errors in proportion.", "The states at the Fermi level are averaged over about 0.1 eV.", "A label such as La1 counts that element's sites, in the structure's order.", "The formation energy is relative to double hcp La, hcp Ru and fcc Au.", "Our list of phases has no other structure of this formula, so none was compared."], "values": {"formation_energy_eV_per_atom": -0.618, "energy_above_hull_meV_per_atom": 73, "cohesive_energy_eV_per_atom": 4.77, "band_gap_eV": 0.0, "states_at_fermi_level_per_eV_per_atom": 0.66, "unenhanced_sommerfeld_coefficient_mJ_per_K2_per_mol_of_atoms": 1.56, "density_g_per_cm3": 9.94, "volume_Å3_per_atom": 25.38, "magnetic_order": "none", "formation_energy_with_spin_orbit_eV_per_atom": -0.626, "band_gap_with_spin_orbit_eV": 0.0, "states_at_fermi_level_with_spin_orbit_per_eV_per_atom": 0.64, "dimensions_of_bonding": 3, "is_polar": false, "nearest_neighbours_Å": {"La–Ru": 2.85, "La–Au": 3.16}, "neighbours": {"La1": "6 Au (2 at 3.16, 2 at 3.17 and 2 at 3.30 Å), 2 Ru at 3.31 Å and 6 La (1 at 3.51, 4 at 3.77 and 1 at 3.95 Å)", "La2": "3 Ru (1 at 2.85 and 2 at 3.17 Å), 5 Au at 3.21 to 3.34 Å and 6 La at 3.50 to 3.96 Å", "Ru": "8 La (2 at 2.85, 4 at 3.17 and 2 at 3.31 Å) and 2 Ru at 3.39 Å", "Au1": "8 La (4 at 3.17 and 4 at 3.21 Å) [cube]", "Au2": "8 La (4 at 3.30 and 4 at 3.34 Å) and 4 Au at 3.61 Å", "Au3": "8 La (2 at 3.16, 2 at 3.25 and 4 at 3.30 Å) and 2 Au at 3.61 Å"}, "shortest_distances_of_other_pairs_Å": {"Ru–Au": 3.75}, "lowest_mixture_of_other_formulas": [{"formula": "La4RuAu3", "space_group": "Pm", "share_of_atoms": 0.889, "formation_energy_eV_per_atom": -0.747, "structure_is_by_analogy": true}, {"formula": "LaRu", "space_group": "P6_3/mmc", "share_of_atoms": 0.111, "formation_energy_eV_per_atom": -0.244, "structure_is_from": "OQMD"}], "energy_above_that_mixture_meV_per_atom": 73}, "structure": {"cell": {"a": 5.276, "b": 15.472, "c": 7.461}, "sites": [["La", "4k", 0, 0, 0.2354], ["La", "8n", 0, 0.3263, 0.2349], ["Ru", "4i", 0, 0.1814, 0], ["Au", "2b", 0.5, 0, 0], ["Au", "2c", 0.5, 0, 0.5], ["Au", "4j", 0, 0.1594, 0.5]], "relaxed_in": "r²SCAN", "before_relaxation": {"source": "a calculated one from the Alexandria database", "space_group": "Cmmm", "cell": {"a": 5.263, "b": 15.509, "c": 7.518}, "sites": [["La", "4k", 0, 0, 0.2358], ["La", "8n", 0, 0.3265, 0.2338], ["Ru", "4i", 0, 0.1756, 0], ["Au", "2b", 0.5, 0, 0], ["Au", "2c", 0.5, 0, 0.5], ["Au", "4j", 0, 0.1607, 0.5]]}}, "notes_on_the_results": {"notes": ["No lower state came from starting with parallel spins."]}, "run_times": {"relaxation_and_ground_state": ["The learned potential PET-MAD, first guess at the structure, which DFT may not use (12 atoms): 14 s on 4 vCPUs (AMD EPYC).", "r²SCAN single point, 4 runs (12 atoms): from 20 s (120 k-points, light settings) to 39 s (120 k-points, spin-polarised, light settings) on 4 vCPUs (AMD EPYC), summing to 2.0 min.", "r²SCAN single point (12 atoms, 320 k-points): 16 s on 16 vCPUs (AMD EPYC).", "r²SCAN relaxation, 2 runs (12 atoms): 22 s (320 k-points, 4 steps) and 25 s (144 k-points, 7 steps) on 16 vCPUs (AMD EPYC).", "r²SCAN single point with band energies (12 atoms, 144 k-points, bands at 134 k-points): 25 s on 16 vCPUs (Intel Xeon).", "r²SCAN single point with density of states (12 atoms, 72 k-points, 576-point k-mesh for the density of states): 15 s on 16 vCPUs (AMD EPYC).", "r²SCAN+SOC single point with density of states (12 atoms, 72 k-points, 576-point k-mesh for the density of states): 66 s on 16 vCPUs (AMD EPYC).", "Together these used 54 vCPU-minutes."]}}